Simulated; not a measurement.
{"formula": "SrCaSb4", "space_group": "Pm", "property": "electric field gradients and quadrupole couplings", "method": {"name": "r²SCAN+rVV10", "program": "dft", "known_error": "In our tests on 74 crystals, 83 quadrupole couplings of various elements lay typically 10% from the measured ones, and within 25% four times in five, though small ones can be far off."}, "notes": ["The gradients are for atoms at rest. Vzz is the tensor's principal value of largest size. A coupling is the size of eQVzz/h, for the isotope's tabulated quadrupole moment Q (Stone, IAEA, INDC(NDS)-0833, 2021). A site's number counts its element's sites in the structure's order.", "Spin–orbit coupling is left out, which can move the gradients at and beside Sb. In our tests it moved some heavy elements' by next to nothing, and Bi's in Bi₂Se₃ by over half."], "caution": "Some of these results are doubtful; see the notes after them.", "structure": {"cell": {"a": 4.805, "b": 4.25, "c": 9.224, "beta": 105.08}, "sites": [["Sr", "1a", 0, 0, 0], ["Ca", "1b", 0.1331, 0.5, 0.4299], ["Sb", "1a", 0.3661, 0, 0.7243], ["Sb", "1a", 0.597, 0, 0.3413], ["Sb", "1b", 0.5558, 0.5, 0.1175], ["Sb", "1b", 0.7552, 0.5, 0.6875]], "relaxed_in": "r²SCAN+rVV10", "starting_structure": "a calculated one from the Open Quantum Materials Database"}, "values": {"sites": {"Sr": {"Vzz_1e21_V_per_m2": 2.13, "asymmetry": 0.1, "isotope": "87Sr", "quadrupole_coupling_size_MHz": 15.7, "highest_NQR_line_MHz": 2.62}, "Ca": {"Vzz_1e21_V_per_m2": 0.97, "asymmetry": 0.23, "isotope": "43Ca", "quadrupole_coupling_size_MHz": 0.96, "highest_NQR_line_MHz": 0.205}, "Sb1": {"Vzz_1e21_V_per_m2": -41.4, "asymmetry": 0.22, "Vzz_axis": "at 89° to its shortest bond (to Sb)", "isotope": "121Sb", "quadrupole_coupling_size_MHz": 543, "highest_NQR_line_MHz": 161}, "Sb2": {"Vzz_1e21_V_per_m2": -48.4, "asymmetry": 0.1, "Vzz_axis": "at 89° to its shortest bond (to Sb)", "isotope": "121Sb", "quadrupole_coupling_size_MHz": 636, "highest_NQR_line_MHz": 190}, "Sb3": {"Vzz_1e21_V_per_m2": -41.9, "asymmetry": 0.03, "Vzz_axis": "at 90° to its shortest bond (to Sb)", "isotope": "121Sb", "quadrupole_coupling_size_MHz": 550, "highest_NQR_line_MHz": 165}, "Sb4": {"Vzz_1e21_V_per_m2": -35.3, "asymmetry": 0.27, "Vzz_axis": "at 89° to its shortest bond (to Sb)", "isotope": "121Sb", "quadrupole_coupling_size_MHz": 464, "highest_NQR_line_MHz": 137}}}, "ground_state": {"method": "r²SCAN+rVV10", "program": "dft", "energy_above_hull_meV_per_atom": 3, "magnetic_order": "none"}, "notes_on_the_results": {"notes": ["By Löwdin's projections, Sb1's p orbital along the axis of Vzz holds 1.46 electrons, and the two across it 0.99 each on average; Sb2's p orbital along the axis of Vzz holds 1.52 electrons, and the two across it 0.99 each on average; Sb3's p orbital along the axis of Vzz holds 1.48 electrons, and the two across it 1.03 each on average. These counts move charge from anions to cations, so they compare only between sites with like neighbours, and to about 0.03 electron. In our tests such counts followed large changes of a gradient, but not always those of about 10%.", "At Sr and Ca, a coarser mesh of k-points may change the gradient by up to a quarter, or by 0.04 × 10²¹ V/m² where it is small."]}, "run_times": {"this_property": ["r²SCAN+rVV10 single point with electric field gradients, 2 runs (6 atoms): 21 s (1,040 k-points) and 34 s (2,184 k-points) on 16 vCPUs (AMD EPYC).", "r²SCAN+rVV10 single point (6 atoms, 480 k-points): 19 s on 16 vCPUs (AMD EPYC).", "Together these used 20 vCPU-minutes."]}}